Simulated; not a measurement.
{"formula": "Ba7Ca2Mn3Cr2O20", "space_group": "C2/m", "property": "surface energy and band edges", "of": {"face": "(0 0 1)", "termination": "O, with half a plane of Ba at 0.10 Å and Cr at 1.66 Å beneath it as cut"}, "method": {"name": "r²SCAN+U (U = 1.7 eV on Mn and 1 eV on Cr) on a slab, with HSE06 for the band edges that are marked so", "program": "dft", "known_error": "Magnets with a gap are untested, and on ten faces of other crystals ionisation energies were on average 0.8 eV too low in r²SCAN and 0.4 eV off in HSE06, and up to 1.7 and 1.1 too low. No slab in those tests had a U."}, "notes": ["The slab was started in the crystal's magnetic order, and no other was tried at the face.", "The band edges are the crystal's own, and leave out the face's states in the gap.", "The moments are sizes, for each element's outermost atoms, however deep those lie. Each is within a sphere whose radius is about 0.4 of its atom's shortest bond, so a change in that bond at the face changes the value by that alone.", "The cut isn't flat, but goes round some atoms.", "The slab is bare and stoichiometric. A learned potential (PET-OMat) chose its cut and starting positions, from which r²SCAN+U relaxed it, with its middle held. A reconstruction may have been missed.", "The remaining notes are on the crystal's structure and ground state.", "In our tests on oxides, the gap in r²SCAN with a U missed measured ones by 0.5 eV on average, and was about as often too wide as too narrow.", "r²SCAN+U can choose the wrong magnetic order, or give one to a crystal that really has none.", "With a U, an order of the d orbitals can distort a crystal far more than it really does."], "caution": "Some of these results are doubtful; see the notes after them.", "values": {"surface_energy_J_per_m2": 0.68, "ionisation_energy_eV": 3.95, "electron_affinity_eV": 3.31, "ionisation_energy_hse06_eV": 5.0, "electron_affinity_hse06_eV": 2.77, "gap_at_face_eV": 0.48, "filled_surface_states_above_valence_top_eV": 0.15, "tensile_surface_stress_averaged_over_directions_N_per_m": -0.1, "outer_atoms_move_out_from_slab_middle_A": {"O": -0.1}, "moment_within_spheres_of_topmost_atoms_μB": {"Cr": 0.75, "Mn": 2.51}, "their_moment_within_spheres_in_the_crystal_μB": {"Cr": 0.76, "Mn": 2.52}}, "structure": {"cell": {"a": 10.091, "b": 5.83, "c": 17.488, "beta": 101.14}, "sites": [["Ba", "2a", 0, 0, 0], ["Ba", "4i", 0.1456, 0, 0.437], ["Ba", "4i", 0.2271, 0, 0.6801], ["Ba", "4i", 0.388, 0, 0.1652], ["Ca", "4i", 0.0739, 0, 0.2235], ["Mn", "2d", 0, 0.5, 0.5], ["Mn", "4i", 0.4508, 0, 0.3529], ["Cr", "4i", 0.303, 0, 0.909], ["O", "4i", 0.1317, 0, 0.8743], ["O", "4i", 0.278, 0, 0.293], ["O", "4i", 0.3289, 0, 0.0059], ["O", "4i", 0.3769, 0, 0.5698], ["O", "8j", 0.0072, 0.2708, 0.293], ["O", "8j", 0.0966, 0.2804, 0.5698], ["O", "8j", 0.1289, 0.2649, 0.1271]], "relaxed_in": "r²SCAN+U (U = 1.7 eV on Mn and 1 eV on Cr)", "starting_structure": "a calculated one from the Materials Project", "slab": {"atoms": 136, "thickness_A": 34.3, "surface_cell": {"a": 5.83, "b": 10.09, "gamma": 90.0}}}, "ground_state": {"method": "r²SCAN+U", "program": "dft", "energy_above_hull_meV_per_atom": 0, "magnetic_order": "antiferromagnetic"}, "notes_on_the_results": {"notes": ["Those differ slightly, which adds to the error of any difference between the runs, and can by itself fail a check.", "In HSE06 the crystal and the slab may have their open shells in different states, so its band edges are less sure.", "The cut breaks 20.4 Ba–O (2.73 to 3.30 Å) bonds per nm², besides 6.8 Ba–O (3.40 Å) contacts, for the two new faces together.", "In the slab's middle, the orbitals that have a U started from the crystal's own filling. Near its faces they went on from a thinner slab's, which had started from that too. The free atoms were slightly shaken. Some or all of the outer Cr ions ended in another filling than the crystal's. The outer ions' other fillings weren't searched, and one may lie lower.", "The remaining notes are on the crystal's structure and ground state.", "The crystal's relaxation began in space group R-3m with 34 atoms in the primitive cell, and didn't keep that symmetry."]}, "run_times": {"this_property": ["The learned potential PET-OMat, first guess at the structure, which DFT may not use (68 atoms): 13 s on 4 vCPUs (AMD EPYC).", "The learned potential PET-OMat, screening and relaxations of candidate slabs, 6 runs: from 8 s (at most 96 atoms) to 5.3 min (at most 200 atoms, 4 faces) on 16 vCPUs, summing to 16 min.", "r²SCAN+U relaxation in a fixed cell, 7 runs (spin-polarised): from 14 min (68 atoms, 12 k-points, cell with vacuum, 8 steps) to 34 min (136 atoms, 8 k-points, cell with vacuum, 9 steps) on 16 vCPUs (Intel Xeon), summing to 2.5 h.", "r²SCAN+U relaxation in a fixed cell (204 atoms, 8 k-points, spin-polarised, cell with vacuum, 15 steps): 42 min on 32 vCPUs (Intel Xeon).", "r²SCAN+U single point, 12 runs (spin-polarised): from 78 s (68 atoms, 6 k-points, cell with vacuum) to 70 min (204 atoms, 10 k-points, cell with vacuum) on 16 vCPUs, summing to 2.8 h.", "r²SCAN+U single point, 4 runs (204 atoms, spin-polarised, cell with vacuum): from 35 min (10 k-points) to 95 min (40 k-points) on 32 vCPUs, summing to 4.4 h.", "r²SCAN+U single point with band energies, 4 runs (spin-polarised): from 39 s (68 atoms, 10 k-points, bands at 1 k-point) to 22 min (204 atoms, 10 k-points, bands at 14 k-points, cell with vacuum) on 16 vCPUs, summing to 41 min.", "HSE06 single point with band energies (68 atoms, 6 k-points, bands at 1 k-point, spin-polarised): 97 s on 32 vCPUs (AMD EPYC).", "HSE06 single point, with its SCF unconverged (68 atoms, 6 k-points, spin-polarised, cell with vacuum): 16 min on 32 vCPUs (Intel Xeon).", "HSE06 single point (68 atoms, 6 k-points, spin-polarised, cell with vacuum): 81 min on 32 vCPUs (Intel Xeon).", "r²SCAN+U single point, with its SCF unconverged, 2 runs (204 atoms, 10 k-points, spin-polarised, cell with vacuum): 3.7 to 6.1 h each on 32 vCPUs (Intel Xeon).", "r²SCAN+U single point, out of memory, 3 runs (204 atoms, spin-polarised, cell with vacuum): from 28 s (30 k-points) to 47 s (10 k-points) on 32 vCPUs (Intel Xeon), summing to 1.9 min.", "r²SCAN+U single point, 2 runs (204 atoms, 10 k-points, spin-polarised, cell with vacuum): 96 min to 3.3 h each on 32 vCPUs (Intel Xeon).", "Together these used 786 vCPU-hours.", "These runs were for 5 cuts of its faces together."]}}